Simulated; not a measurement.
{"about": "The threshold displacement energy is the least kinetic energy that one atom of a crystal has to be given for a defect to be left behind. It decides which ions and electrons damage the crystal in plasma etching, ion implantation and electron microscopy, and it depends strongly on the direction of the kick.", "case": "As, bonded to 4 Al, in AlAs (zinc blende structure), kicked in one direction (about 3° off [1 1 0], 33° from pointing at a bonded neighbour)", "series": ["Displacing As, bonded to 4 Al, in AlAs (zinc blende structure), as the kick's direction (indexed in cubic axes) changes", "Displacing an atom X, bonded to 4 A, in crystals AX of the zinc blende structure, with the kick's direction fixed (about 3° off [1 1 0], 33° from pointing at a bonded neighbour), as the crystal changes"], "method": "Born–Oppenheimer molecular dynamics in r²SCAN, in VASP (plane waves to 300 eV, the PAW files Al, As, one mean-value k-point, no spin, and Gaussian smearing of 0.1 eV), in a cell of 144 atoms at the lattice constants of r²SCAN. One atom of the relaxed crystal is given the kick, and our own velocity Verlet integrator moves the atoms on VASP's forces. Friction on the half of the atoms that lie farthest from the kick stands in for the rest of the crystal. A trajectory ends once every atom is back on a site of its own element, though not necessarily its first one, or once the damage has stopped changing. What is left is then relaxed, and counts as damage if an atom is still out of place and the cell lies over 0.5 eV above the perfect one. The kick is raised in strides of 20%, or more while no atom gets far, and the first stride that leaves damage is halved. Where an atom first went over 1.8 bonds and came back, at under two thirds of the threshold, the kicks 9.5% on either side are tried too.", "limits": "The nuclei are classical and start at rest, with no thermal or zero-point motion, which would blur the threshold. The electrons stay in their lowest state without spin, so excited states and doping play no part. The cell as a whole is neutral, though a vacancy and an interstitial in it can take opposite charges. Damage counts as lasting if it's still there at the end, however small the barrier to its healing, so much of it may not survive at room temperature. A stronger kick doesn't always leave more damage, and a narrow window of damage can be missed between the kicks that were tried, or below them.", "tests_of_the_method": "The cell's size, the friction and the rules for ending a trajectory were tested without DFT, on 180 thresholds in eight classical models of Si, diamond, SiC, GaN, CdTe, quartz and MgO, against longer runs in cells of about 4,000 atoms with no friction, and with the damage relaxed in both. Of the thresholds for any damage, 60% were the same and 86% within 20%, but 8% differed by over a factor of 1.5, and those for a vacancy and an interstitial did about as well. In the same models a search in steps of 9.5% found a lower window of damage in a tenth of the cases, a median 30% lower. The PAW files' errors at short range are from two free atoms' energy in r²SCAN, in VASP at 400 eV, less that with all electrons, in PySCF. Of 24 relaxed vacancy–interstitial pairs that were drawn at random (in Al2O3, AlN, GaAs, Ge, MgO, Si3N4, SiC, SiGe, SiO2), and run for 0.5 ps at about 250 K, 24 lasted. ", "lab_check": "In tetrahedral semiconductors this method passed its check against measurements. It sets r²SCAN's least threshold for a vacancy and an interstitial, over 10 to 16 directions, against one study's least threshold for each atom, as measured by irradiation with electrons: Si in Si, 10.4 against 12.9 eV (−19%, Loferski and Rappaport, Phys. Rev. 111, 432 (1958)); Ge in Ge, 9.52 against 14.5 eV (−34%, Loferski and Rappaport, Phys. Rev. 111, 432 (1958)); C in diamond, 31.1 against 35 eV (−11%, Phys. Rev. B 14, 3690 (1976)); C in SiC (3C), 18 against 21 eV (−14%, Limoge, C. R. Physique 9, 370 (2008)); As in GaAs, 10.4 against 10 eV (+4%, Barry et al., IEEE Trans. Nucl. Sci. 37, 1726 (1990)); P in InP, 10.4 against 8 eV (+30%, Massarani and Bourgoin, Phys. Rev. B 34, 2470 (1986)); Ga in GaN, 23.7 against 19 eV (+25%, IEEE Trans. Nucl. Sci. (2002)). The median error is 19%, against a pass mark of 25%. Of the 13 pairs whose measured values differ by a factor of 1.5 or more, 11 are in the right order, against a mark of 80%, and the error in their log ratios is 32% of those ratios' size, against a mark of 50%. Our rule for an empty site was changed after InP's first results had been seen. That is 7 of the 14 atoms that were planned, and the rest were left out for their cost and their little use in chips. Indium in InP wasn't among them, as its two measurements disagree (3 to 4 eV, and 6.7), but our 10.4 eV is at least 55% over both, and with 6.7 the pairs' order would just miss its mark. Our damage may be among any element and has to last only a picosecond or less, whereas a measurement is put down to one element, and sees only defects that last far longer.", "crystal_in_r²SCAN": {"name": "AlAs (zinc blende structure)", "axes_in_which_directions_are_indexed_Å": {"a": [5.676, 0.0, 0.0], "b": [0.0, 5.676, 0.0], "c": [0.0, 0.0, 5.676]}, "volume_per_atom_Å³": 22.86, "masses_Da": {"Al": 26.98, "As": 74.92}, "shortest_distance_between_the_supercell's_images_Å": 16.5, "the_struck_atom's_bonds_Å": {"Al": [2.46, 2.46, 2.46, 2.46]}, "the_struck_atom's_Bader_charge": -1.98, "mean_Bader_charges": {"Al": 1.98, "As": -1.98}}, "direction": {"name": "about 3° off [1 1 0], 33° from pointing at a bonded neighbour", "unit_vector": [0.73, 0.683, -0.04], "atoms_near_its_line": [{"element": "Al", "ahead_Å": 2.06, "aside_Å": 1.34}, {"element": "As", "ahead_Å": 4.01, "aside_Å": 0.21}, {"element": "Al", "ahead_Å": 4.02, "aside_Å": 2.45}]}, "threshold_displacement_energy_in_r²SCAN": {"for_any_lasting_damage": {"eV": 31.1, "between_eV": [29.7, 32.6]}, "for_a_vacancy_and_an_interstitial": {"eV": 31.1, "between_eV": [29.7, 32.6]}, "about": "Each is the middle of the two kicks that it lies between. The second needs an empty site: one that is left over when as many sites as possible are each given an atom of their own, within 0.8 of their shortest bond, or 0.65 for an atom of another element that has a nearer site. The second is usually sought up to three times the first, or 153 eV. The first also counts switched bonds and swapped atoms, if they cost over 0.5 eV. Either counts damage among any of the crystal's elements, and not only the struck one."}, "kicks_tried_in_r²SCAN": [{"kick_eV": 6.91, "outcome": "no damage: the crystal healed", "farthest_move_of_the_struck_atom_Å": 1.64, "most_kinetic_energy_of_another_atom_eV": 1.6, "fs": 199, "steps": 50, "drift_in_energy_as_percent_of_the_kick": 0.3}, {"kick_eV": 8.29, "outcome": "no damage: the crystal healed", "farthest_move_of_the_struck_atom_Å": 1.89, "most_kinetic_energy_of_another_atom_eV": 2.0, "fs": 218, "steps": 58, "drift_in_energy_as_percent_of_the_kick": 0.2}, {"kick_eV": 9.95, "outcome": "no damage: the crystal healed", "farthest_move_of_the_struck_atom_Å": 2.19, "most_kinetic_energy_of_another_atom_eV": 2.3, "fs": 255, "steps": 69, "drift_in_energy_as_percent_of_the_kick": 0.2}, {"kick_eV": 11.9, "outcome": "no damage: the crystal healed", "farthest_move_of_the_struck_atom_Å": 2.55, "most_kinetic_energy_of_another_atom_eV": 2.8, "fs": 447, "steps": 120, "drift_in_energy_as_percent_of_the_kick": 0.6}, {"kick_eV": 14.3, "outcome": "no damage: the crystal healed", "farthest_move_of_the_struck_atom_Å": 2.92, "most_kinetic_energy_of_another_atom_eV": 3.3, "fs": 449, "steps": 110, "drift_in_energy_as_percent_of_the_kick": 0.7}, {"kick_eV": 17.2, "outcome": "no damage: the crystal healed", "farthest_move_of_the_struck_atom_Å": 3.26, "most_kinetic_energy_of_another_atom_eV": 3.8, "fs": 505, "steps": 127, "drift_in_energy_as_percent_of_the_kick": -0.4}, {"kick_eV": 20.6, "outcome": "no damage: the crystal healed", "farthest_move_of_the_struck_atom_Å": 3.56, "most_kinetic_energy_of_another_atom_eV": 4.5, "fs": 528, "steps": 139, "drift_in_energy_as_percent_of_the_kick": -0.4}, {"kick_eV": 24.8, "outcome": "no damage: the crystal healed", "farthest_move_of_the_struck_atom_Å": 4.74, "most_kinetic_energy_of_another_atom_eV": 6.0, "fs": 920, "steps": 225, "drift_in_energy_as_percent_of_the_kick": -0.7}, {"kick_eV": 29.7, "outcome": "no damage: the crystal healed", "farthest_move_of_the_struck_atom_Å": 5.15, "most_kinetic_energy_of_another_atom_eV": 8.7, "fs": 1680, "steps": 388, "drift_in_energy_as_percent_of_the_kick": -0.9}, {"kick_eV": 32.6, "outcome": "damage (empty sites: 1 Al; atoms between sites or sharing one: 1 Al)", "farthest_move_of_the_struck_atom_Å": 5.15, "most_kinetic_energy_of_another_atom_eV": 10.3, "stored_energy_eV": 5.79, "fs": 1452, "steps": 346, "drift_in_energy_as_percent_of_the_kick": -0.9}, {"kick_eV": 35.7, "outcome": "damage (empty sites: 1 Al; atoms between sites or sharing one: 1 Al)", "farthest_move_of_the_struck_atom_Å": 5.31, "most_kinetic_energy_of_another_atom_eV": 12.2, "stored_energy_eV": 5.79, "fs": 1269, "steps": 313, "drift_in_energy_as_percent_of_the_kick": -0.9}], "course_of_the_weakest_damaging_kick_in_r²SCAN": {"kick_eV": 32.6, "columns": ["fs", "the struck atom's distance from its site, Å", "its kinetic energy, eV", "the cell's potential energy, eV"], "rows": [[6.18, 0.56, 30.61, 1.94], [8.74, 0.78, 28.5, 3.82], [12.78, 1.12, 24.41, 6.45], [18.66, 1.56, 20.65, 6.36], [26.61, 2.1, 16.89, 9.16], [40.96, 2.74, 4.53, 13.11], [59.97, 3.11, 3.21, 16.04], [89.89, 3.65, 1.55, 20.68], [134.5, 4.36, 0.9, 22.42], [202.79, 5.03, 0.73, 23.57], [302.63, 4.45, 1.02, 20.27], [452.71, 3.29, 0.46, 19.86], [678.64, 1.58, 0.28, 15.25], [1013.89, 0.5, 0.42, 11.79]], "highest_potential_energy": {"eV": 24.91, "as_percent_of_the_kick": 76, "fs": 190.7, "the_struck_atom's_distance_from_its_site_Å": 4.97}, "most_kinetic_energy_of_another_atom": {"element": "As", "eV": 10.33, "fs": 44.7}, "closest_approaches_Å": {"Al–Al": 1.98, "Al–As": 1.79, "As–As": 1.72}, "error_of_the_PAW_files_for_two_free_atoms_that_close_as_percent_of_the_kick": {"Al–As": 0.0, "As–As": 0.3}}, "what_it_leaves_in_r²SCAN": {"kick_eV": 32.6, "the_struck_atom_ends": "on its own site, 0.2 Å from its start", "empty_sites": [{"element": "Al", "from_the_struck_atom's_site_Å": 2.46}], "atoms_out_of_place": 1, "those_atoms": [{"atom": "another Al (number 52)", "moved_Å": 4.91, "nearest_site": "As", "from_that_site_Å": 2.45, "from_the_nearest_empty_site_or_its_periodic_image_Å": 8.5, "neighbours_Å": [["As", 2.45], ["As", 2.46], ["As", 2.47], ["As", 2.47], ["Al", 2.96], ["Al", 2.99], ["Al", 2.99], ["Al", 3.0]]}], "atoms_that_took_a_like_atom's_site": 1, "stored_energy_eV": 5.79, "stored_as_percent_of_the_kick": 18}, "energies_by_method": {"about": "Single points in VASP, without spin, on the r²SCAN structures from the kick of 32.6 eV, each less the perfect cell's energy in the same method. They show how far the methods agree on the energies behind the threshold, and aren't thresholds themselves.", "potential_energy_of_its_highest_frame": {"r²SCAN": {"eV": 24.91}, "PBEsol": {"eV": 21.27, "percent_over_r²SCAN": -14.6}, "RPBE": {"eV": 22.34, "percent_over_r²SCAN": -10.3}, "HSE06": {"eV": 24.84, "percent_over_r²SCAN": -0.3}, "with_other_settings": {"r²SCAN on four k-points": {"eV": 24.81, "percent_over_r²SCAN": -0.4}}, "the_methods_agree_on_its_sign": true}, "energy_stored_in_the_relaxed_damage": {"r²SCAN": {"eV": 5.79}, "PBEsol": {"eV": 4.95, "percent_over_r²SCAN": -14.4}, "RPBE": {"eV": 5.06, "percent_over_r²SCAN": -12.5}, "HSE06": {"eV": 5.85, "percent_over_r²SCAN": 1.1}, "with_other_settings": {"r²SCAN on four k-points": {"eV": 5.8, "percent_over_r²SCAN": 0.3}}, "the_methods_agree_on_its_sign": true}, "spin": "In r²SCAN, a start from parallel moments on the atoms around the damage finds no lower state with spin."}, "projectiles_from_r²SCAN's_threshold_for_any_damage": {"about": "The least energy with which each could hand a free atom of this element 31.1 eV, in one head-on collision. These aren't a real ion's thresholds: it loses energy on its way in and pushes on several atoms at once, but in a compound can hand on more by way of another element's atom.", "ions_eV": {"H": 594.0, "He": 161.0, "B": 70.6, "F": 48.2, "Ar": 34.3, "As": 31.1, "Xe": 33.6}, "electron_keV": 649.0}, "structures": {"about": "Lengths are in Å, positions are Cartesian, and atoms are counted from 0.", "primitive_cell": {"symbols": ["Al", "As"], "cell": [[0.0, 2.8381, 2.8381], [2.8381, 0.0, 2.8381], [2.8381, 2.8381, 0.0]], "positions": [[0.0, 0.0, 0.0], [1.4191, 1.4191, 1.4191]]}, "struck_atom_of_the_primitive_cell": 1, "supercell_in_primitive_vectors": [[-5, 2, 2], [-2, 5, -1], [2, 1, -5]], "struck_atom_of_the_supercell": {"number": 1, "starts_at": [15.61, -9.933, -1.419]}, "supercell_after_the_kick_of_32.6_eV": {"symbols": ["Al", "As", "Al", "As", "Al", "As", "Al", "As", "Al", "As", "Al", "As", "Al", "As", "Al", "As", "Al", "As", "Al", "As", "Al", "As", "Al", "As", "Al", "As", "Al", "As", "Al", "As", "Al", "As", "Al", "As", "Al", "As", "Al", "As", "Al", "As", "Al", "As", "Al", "As", "Al", "As", "Al", "As", "Al", "As", "Al", "As", "Al", "As", "Al", "As", "Al", "As", "Al", "As", "Al", "As", "Al", "As", "Al", "As", "Al", "As", "Al", "As", "Al", "As", "Al", "As", "Al", "As", "Al", "As", "Al", "As", "Al", "As", "Al", "As", "Al", "As", "Al", "As", "Al", "As", "Al", "As", "Al", "As", "Al", "As", "Al", "As", "Al", "As", "Al", "As", "Al", "As", "Al", "As", "Al", "As", "Al", "As", "Al", "As", "Al", "As", "Al", "As", "Al", "As", "Al", "As", "Al", "As", "Al", "As", "Al", "As", "Al", "As", "Al", "As", "Al", "As", "Al", "As", "Al", "As", "Al", "As", "Al", "As", "Al", "As", "Al", "As"], "cell": [[11.3525, -8.5144, -8.5144], [11.3525, -8.5144, 8.5144], [-11.3525, -8.5144, 8.5144]], "positions": [[14.26, -11.29, -2.8], [15.73, -9.86, -1.54], [14.2, -14.19, -0.01], [15.65, -12.79, 1.39], [14.19, -17.06, 2.84], [15.61, -15.62, 4.24], [17.05, -14.19, 2.84], [18.47, -12.77, 4.25], [14.18, -19.88, 5.67], [15.6, -18.45, 7.09], [8.53, -8.51, -5.67], [9.95, -7.09, -4.26], [8.52, -11.36, -2.86], [9.92, -9.91, -1.45], [11.39, -8.51, -2.86], [12.79, -7.09, -1.44], [8.4, -14.31, -0.06], [9.92, -12.78, 1.42], [11.36, -11.37, -0.14], [12.77, -9.95, 1.42], [8.43, -17.15, 2.91], [9.87, -15.65, 4.29], [11.32, -14.36, 2.86], [12.77, -12.78, 4.26], [14.34, -11.36, 2.83], [15.64, -9.91, 4.27], [8.45, -19.8, 5.59], [9.9, -18.45, 7.09], [11.32, -17.06, 5.68], [12.74, -15.62, 7.1], [14.27, -14.28, 5.78], [15.61, -12.75, 7.11], [8.5, -22.67, 8.5], [9.93, -21.29, 9.93], [5.68, -8.52, -2.83], [7.09, -7.09, -1.42], [2.82, -14.18, 0.01], [4.25, -12.78, 1.43], [5.64, -11.37, 0.0], [7.07, -9.92, 1.4], [8.51, -8.51, -0.01], [9.92, -7.07, 1.4], [2.91, -16.94, 2.91], [4.38, -15.74, 4.39], [5.55, -14.27, 2.91], [7.06, -12.83, 4.29], [8.34, -11.38, 2.86], [9.92, -9.93, 4.27], [11.35, -8.39, 2.84], [12.8, -7.08, 4.27], [8.43, -14.28, 5.78], [6.96, -15.75, 6.98], [11.34, -11.35, 2.84], [9.91, -12.8, 7.12], [11.36, -11.35, 5.84], [12.81, -9.91, 7.13], [5.64, -19.8, 8.45], [7.11, -18.44, 9.9], [8.45, -16.94, 8.44], [9.93, -15.62, 9.94], [-0.03, -11.34, -0.02], [1.41, -9.94, 1.41], [2.83, -8.52, 0.01], [4.25, -7.09, 1.42], [5.69, -5.68, 0.02], [7.08, -4.25, 1.42], [0.01, -14.18, 2.83], [1.42, -12.77, 4.26], [2.82, -11.36, 2.83], [4.25, -9.94, 4.26], [5.65, -8.51, 2.85], [7.09, -7.09, 4.24], [2.91, -14.25, 5.57], [4.26, -12.81, 7.09], [5.65, -11.38, 5.68], [7.08, -9.96, 7.11], [8.41, -8.43, 5.77], [9.95, -7.09, 7.1], [3.02, -16.99, 8.33], [4.28, -15.6, 9.91], [5.77, -14.25, 8.43], [7.08, -12.78, 9.94], [8.51, -11.36, 8.55], [9.94, -9.93, 9.95], [5.71, -17.03, 11.31], [7.1, -15.61, 12.77], [-0.01, -5.67, 0.04], [1.43, -4.25, 1.43], [2.86, -2.82, 0.06], [4.27, -1.41, 1.46], [-2.84, -11.33, 2.81], [-1.42, -9.93, 4.25], [0.0, -8.51, 2.84], [1.42, -7.1, 4.26], [2.85, -5.66, 2.86], [4.27, -4.23, 4.25], [-2.82, -14.19, 5.67], [-1.41, -12.77, 7.1], [0.0, -11.36, 5.67], [1.42, -9.94, 7.09], [2.84, -8.52, 5.68], [4.26, -7.1, 7.09], [5.67, -5.64, 5.68], [7.1, -4.23, 7.08], [0.03, -14.18, 8.49], [1.43, -12.77, 9.93], [2.86, -11.38, 8.49], [4.26, -9.95, 9.93], [5.67, -8.51, 8.53], [7.11, -7.1, 9.93], [2.86, -14.19, 11.32], [4.26, -12.77, 12.77], [5.68, -11.36, 11.35], [7.09, -9.93, 12.77], [2.86, -17.01, 14.2], [4.26, -15.6, 15.63], [0.0, 0.01, 0.03], [1.43, 1.41, 1.43], [-2.83, -5.67, 2.83], [-1.42, -4.26, 4.25], [0.03, -2.82, 2.86], [1.46, -1.41, 4.25], [-5.65, -11.36, 5.68], [-4.26, -9.93, 7.11], [-2.85, -8.53, 5.67], [-1.41, -7.11, 7.09], [-0.01, -5.68, 5.66], [1.45, -4.28, 7.06], [-2.83, -11.36, 8.52], [-1.43, -9.93, 9.94], [-0.01, -8.55, 8.51], [1.43, -7.12, 9.92], [-2.84, -14.16, 11.35], [-1.42, -12.76, 12.78], [-0.01, -11.36, 11.34], [1.41, -9.94, 12.77], [-0.01, -14.17, 14.18], [1.41, -12.77, 15.61], [-5.68, -5.69, 5.67], [-4.26, -4.24, 7.1], [-5.68, -8.53, 8.54], [-4.28, -7.11, 9.99], [-5.59, -11.28, 11.43], [-4.39, -9.82, 12.91]]}}, "run_times": ["r²SCAN relaxation of the crystal's own cell in VASP (2 atoms): 82 s on 16 vCPUs (AMD EPYC).", "r²SCAN relaxation in VASP (144 atoms): 233 s on 32 vCPUs (Intel Xeon).", "a leg of a r²SCAN trajectory in VASP, 19 runs (144 atoms): 205 to 3,669 s each on 32 vCPUs (AMD EPYC, Intel Xeon).", "r²SCAN relaxation after a trajectory, in VASP, 2 runs (144 atoms): 282 to 365 s each on 32 vCPUs (AMD EPYC, Intel Xeon).", "single points in VASP (r²SCAN, PBEsol, RPBE), 3 runs (144 atoms): 133 to 163 s each on 32 vCPUs (AMD EPYC).", "single point in VASP (r²SCAN), 4 runs (144 atoms): 216 to 512 s each on 32 vCPUs (AMD EPYC, Intel Xeon).", "single points in VASP (r²SCAN, HSE06), 3 runs (144 atoms): 1,118 to 1,387 s each on 32 vCPUs (AMD EPYC, Intel Xeon).", "r²SCAN single point in VASP, with Bader's charges by critic2 (144 atoms): 220 s on 32 vCPUs (AMD EPYC)."]}